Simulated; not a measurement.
{"formula": "MnGeO4", "space_group": "Cmmm", "property": "phonon spectrum", "method": {"name": "harmonic phonons by finite displacements in r²SCAN+U", "program": "The DFT code for the forces and phonopy 4.13 for the dynamical matrices, with our own scripts for the force constants, their interpolation and the sums", "known_error": "In our tests of r²SCAN on magnetic insulators, mostly with a U, the highest optical frequency at Γ, without any longitudinal shift, was typically 1% from the measured one and at worst 35% (17 crystals), and the entropy, which lacks the spins' part, up to 22% too low (4). Those tests had phonopy's usual interpolation, and not this one, which hasn't been tested against measurement. It's least sure for the softest sound waves, which it can make too stiff or too soft, and so for the displacements, above all in layers, chains or molecules."}, "notes": ["The force constants are from frozen waves at 8 distinct wavevectors, on a superlattice that is at least 10 Å across.", "The LO–TO splitting is from Born charges and ε∞ found by perturbation theory with PBEsol+U, on the crystal as relaxed in PBEsol+U, with a U of 3.9 eV on Mn, so the longitudinal modes and the highest frequency are less sure than the rest.", "The sums over the modes are given whether or not the crystal survives to each temperature, and leave out anharmonicity, thermal expansion and the spins' part.", "An instability between the calculated wavevectors could be missed, as could a weak one to a uniform strain.", "The Debye temperature is that of a Debye spectrum with the same mean frequency, and can lie far from the usual one, which rests on the sound waves.", "Wavevectors q are in the reciprocal axes of the conventional cell.", "The remaining notes are on the crystal's structure and ground state.", "In our tests on oxides, the gap in r²SCAN with a U missed measured ones by 0.5 eV on average, and was about as often too wide as too narrow.", "r²SCAN+U can choose the wrong magnetic order, or give one to a crystal that really has none."], "values": {"has_imaginary_modes": false, "highest_frequency_cm-1": 842, "optical_frequencies_at_gamma_cm-1": [143, 229, 296, 317, 381, 416, 445, 512, 519, 556, 566, 621, 688, 689, 828], "frequencies_at_zone_boundary_cm-1": {"q = (1, 0, 0)": [147, 147, 160, 206, 300, 305, 320, 331, 365, 445, 515, 535, 563, 568, 599, 695, 775, 817], "q = (1/2, 1/2, 0)": [162, 178, 198, 204, 259, 278, 299, 354, 421, 429, 528, 528, 558, 602, 659, 673, 795, 840], "q = (1, 0, 1/2)": [168, 214, 237, 303, 314, 314, 322, 329, 414, 464, 524, 577, 580, 583, 614, 645, 751, 806], "q = (1/2, 1/2, 1/2)": [179, 197, 241, 267, 308, 324, 326, 338, 433, 480, 542, 549, 568, 651, 678, 692, 704, 784], "q = (0, 0, 1/2)": [195, 218, 270, 306, 317, 327, 340, 344, 402, 451, 516, 549, 602, 619, 626, 643, 751, 788]}, "dispersion_cm-1": {"(ζ, 0, 0)": {"ζ = 0": [0, 0, 0, 143, 229, 296, 346, 381, 445, 446, 512, 519, 556, 621, 688, 689, 770, 828], "ζ = 1/4*": [49, 71, 127, 169, 218, 310, 336, 377, 434, 439, 518, 528, 557, 611, 684, 688, 775, 836], "ζ = 1/2*": [97, 130, 196, 219, 225, 285, 325, 367, 419, 429, 528, 541, 559, 593, 659, 689, 778, 841], "ζ = 3/4*": [134, 160, 194, 200, 268, 282, 324, 353, 385, 441, 523, 540, 562, 593, 602, 693, 776, 828], "ζ = 1": [147, 147, 160, 206, 300, 305, 320, 331, 365, 445, 515, 535, 563, 568, 599, 695, 775, 817]}, "(0, ζ, 0)": {"ζ = 0": [0, 0, 0, 143, 229, 317, 379, 416, 433, 445, 512, 519, 556, 566, 621, 689, 782, 828], "ζ = 1/4*": [48, 71, 121, 168, 227, 319, 357, 406, 427, 443, 513, 515, 558, 570, 621, 686, 786, 829], "ζ = 1/2*": [94, 127, 218, 219, 220, 300, 318, 382, 406, 441, 514, 518, 556, 573, 620, 686, 787, 828], "ζ = 3/4*": [131, 156, 194, 209, 267, 311, 315, 348, 374, 443, 514, 531, 555, 571, 610, 691, 780, 822], "ζ = 1": [147, 147, 160, 206, 300, 305, 320, 331, 365, 445, 515, 535, 563, 568, 599, 695, 775, 817]}, "(0, 0, ζ)": {"ζ = 0": [0, 0, 0, 143, 229, 296, 317, 381, 416, 445, 512, 556, 566, 621, 688, 689, 729, 828], "ζ = 1/8*": [77, 78, 141, 169, 268, 298, 311, 369, 405, 439, 534, 560, 561, 614, 673, 693, 734, 825], "ζ = 1/4*": [140, 145, 226, 267, 298, 306, 344, 348, 380, 419, 546, 557, 578, 601, 645, 693, 744, 814], "ζ = 3/8*": [182, 191, 287, 293, 299, 326, 346, 363, 387, 420, 526, 549, 597, 613, 626, 668, 750, 797], "ζ = 1/2": [195, 218, 270, 306, 317, 327, 340, 344, 402, 451, 516, 549, 602, 619, 626, 643, 751, 788]}}, "density_of_states": {"bin_width_cm-1": 50, "percent_of_modes": [0, 1, 2, 9, 8, 8, 14, 8, 6, 1, 7, 12, 7, 7, 4, 4, 4]}, "mean_frequency_cm-1": 448, "mean_frequency_by_element_cm-1": {"Mn": 353, "Ge": 275, "O": 516}, "debye_temperature_of_the_mean_frequency_K": 860, "widest_gap_cm-1": 32, "branch_groups": [{"branches": 10, "range_cm-1": [0, 480], "kinetic_energy_percent": {"O": 46, "Ge": 28, "Mn": 26}}, {"branches": 8, "range_cm-1": [512, 842], "kinetic_energy_percent": {"O": 92}}], "zero_point_energy_meV_per_atom": 83.4, "vibrational_free_energy_meV_per_atom": {"50 K": 83, "100 K": 83, "200 K": 78, "298 K": 68, "600 K": 2, "1000 K": -137}, "vibrational_entropy_J_per_K_mol_atoms": {"50 K": 0.2, "100 K": 1.9, "200 K": 7.5, "298 K": 13.3, "600 K": 27.3, "1000 K": 39.2}, "isochoric_heat_capacity_J_per_K_mol_atoms": {"50 K": 0.8, "100 K": 4.5, "200 K": 12.2, "298 K": 17.0, "600 K": 22.4, "1000 K": 24.0}, "isochoric_specific_heat_at_298_K_J_per_g_K": 0.531, "mean_on_site_force_constant_N_per_m": {"Mn": 473, "Ge": 398, "O": 283}, "rms_displacement_along_one_axis_at_298_K_Å": {"Mn": 0.047, "Ge": 0.05, "O": 0.063}, "rms_displacement_along_one_axis_at_0_K_Å": {"Mn": 0.033, "Ge": 0.032, "O": 0.05}, "rms_displacement_by_axis_at_298_K_Å": {"Mn": {"a": 0.049, "b": 0.049, "c": 0.045}, "Ge": {"a": 0.052, "b": 0.054, "c": 0.044}, "O": {"a": 0.068, "b": 0.067, "c": 0.055}}}, "structure": {"cell": {"a": 6.216, "b": 6.245, "c": 2.875}, "sites": [["Mn", "2a", 0, 0, 0], ["Ge", "2c", 0.5, 0, 0.5], ["O", "4g", 0.3064, 0, 0], ["O", "4j", 0, 0.1948, 0.5]], "relaxed_in": "r²SCAN+U (U = 1.7 eV on Mn)", "starting_structure": "a guess, made by putting other elements into another crystal's structure, and relaxing or resizing it with learned potentials"}, "ground_state": {"method": "r²SCAN+U", "program": "dft", "energy_above_hull_meV_per_atom": 0, "magnetic_order": "antiferromagnetic"}, "notes_on_the_results": {"notes": ["For the interpolation, each force constant, apart from the dipoles' part, which is summed by Ewald's method, is shared among its pair's periodic images, with weights that fall as the seventh power of their distance, and the shares are then adjusted to meet Born and Huang's conditions of rotational invariance and zero stress. That leaves the modes at the superlattice's own wavevectors as they were calculated.", "The optical frequencies at Γ are without the shift of the longitudinal modes, which takes none above the highest.", "The zone's boundary is listed only where a wave doubles the cell. The softest mode there has 60% of its kinetic energy on Ge, 24% on Mn and 16% on O, and moves the atoms mostly along b. Ge moves furthest.", "The forces are those of its calculated antiferromagnetic order at 0 K.", "The dispersion's lines are in the reciprocal axes of the conventional cell, and run from Γ up to the wave that doubles the primitive cell. A point with * is interpolated, which is least sure for the lowest branches, and can make a real mode imaginary, or an imaginary one real. At ζ = 0 the longitudinal modes have their shift for that direction."]}, "run_times": {"this_property": ["r²SCAN+U single point (12 atoms, 216 k-points, spin-polarised): 22 s on 4 vCPUs (AMD EPYC).", "r²SCAN+U single point, 43 runs (spin-polarised): from 10 s (12 atoms, 216 k-points) to 44 s (48 atoms, 54 k-points) on 16 vCPUs (AMD EPYC), summing to 16 min.", "PBEsol+U single point, 14 runs (12 atoms, spin-polarised): from 6 s (63 k-points, light settings) to 23 s (330 k-points) on 4 vCPUs (AMD EPYC), summing to 2.2 min.", "PBEsol+U search for the lowest filling of the orbitals, 2 runs (12 atoms, 45 k-points, spin-polarised, light settings): 5 to 6 s each on 4 vCPUs (AMD EPYC).", "PBEsol+U relaxation (12 atoms, 160 k-points, spin-polarised, 6 steps): 10 s on 16 vCPUs (AMD EPYC).", "PBEsol+U single point with band energies (12 atoms, 330 k-points, bands at 195 k-points, spin-polarised): 12 s on 16 vCPUs (AMD EPYC).", "PBEsol+U single point with band energies (12 atoms, 330 k-points, bands at 4 k-points, spin-polarised): 16 s on 4 vCPUs (AMD EPYC).", "PBEsol+U DFPT permittivity and Born charges with their ground state (12 atoms, 330 k-points, further k-points of its own for the field's response, spin-polarised): 2.1 min on 16 vCPUs (AMD EPYC).", "phonopy, phonon spectrum and thermal properties from given force constants (6 atoms): 2 s on 4 vCPUs (AMD EPYC).", "phonopy, phonon spectrum and thermal properties from given force constants (6 atoms): 8 s on 1 vCPU (Intel Xeon).", "phonopy, phonon density of states from given force constants (6 atoms): 3 s on 1 vCPU (Intel Xeon).", "phonopy, phonon dispersion from given force constants (6 atoms): 1 s on 1 vCPU (Intel Xeon).", "Together these used 5.1 vCPU-hours."]}}